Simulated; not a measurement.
{"formula": "AgMnVCl6", "space_group": "P-31c", "property": "Bader charges", "method": {"name": "r²SCAN+U (U = 1.7 eV on Mn and 1 eV on V), with Bader's analysis of the density", "program": "our DFT code", "known_error": "In our tests on over 100 crystals, our DFT code's and VASP's mean charges of an element differed by 0.01 e in the median, and by about 0.3 e at most, in perchlorates, where our DFT code's match a calculation with all the electrons."}, "notes": ["A Bader charge is not an oxidation state: in a salt it's usually smaller, and in an alloy it also counts how the atoms share the space.", "Our own script averages the atoms' charges, and gives any maximum of the density on a bond between two like atoms of a non-metal or metalloid to those atoms.", "The remaining notes are on the crystal's structure and ground state.", "In our tests on five chlorides and bromides, the gap in r²SCAN with a U was up to 1.5 eV too narrow.", "r²SCAN+U can choose the wrong magnetic order, or give one to a crystal that really has none."], "caution": "The crystal's structure or ground state is in some doubt; see the notes after the results.", "structure": {"cell": {"a": 6.351, "c": 11.826}, "sites": [["Ag", "2b", 0, 0, 0], ["Mn", "2c", "1/3", "2/3", 0.25], ["V", "2d", "2/3", "1/3", 0.25], ["Cl", "12i", 0.0164, 0.3633, 0.634]], "relaxed_in": "r²SCAN+U (U = 1.7 eV on Mn and 1 eV on V)", "starting_structure": "a calculated one from the Alexandria database"}, "values": {"mean_charges_e": {"Ag": 0.68, "Mn": 1.46, "V": 1.79, "Cl": -0.65}, "mean_basin_volumes_Å3": {"Ag": 19.8, "Mn": 11.3, "V": 9.4, "Cl": 27.6}}, "ground_state": {"method": "r²SCAN+U", "program": "our DFT code", "energy_above_hull_meV_per_atom": 7, "magnetic_order": "ferromagnetic", "kind_of_order_is_decided_in_this_method": false}, "notes_on_the_results": {"notes": ["The remaining notes are on the crystal's structure and ground state.", "The magnetic order is undecided, since the lowest states are too close to rank with confidence.", "The gap depends on the order: in r²SCAN+U and on the same k-points, another state, with opposed spins and no net moment, has a gap that is 0.13 eV wider."]}, "run_times": {"this_property": ["Our DFT code, r²SCAN+U single point with Bader charges (18 atoms, 144 k-points, spin-polarised): 41 s on 16 vCPUs (Intel Xeon)."]}}